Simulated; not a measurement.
{"formula": "PtCrTiO6", "space_group": "P4_2nm", "property": "magnetic moments under pressure", "method": {"name": "r²SCAN, from cells of slightly less and more volume with the shape and atoms relaxed, at 0 K", "program": "dft", "known_error": "In our tests of r²SCAN on three strongly magnetic metals, the net moment's fall with pressure was within 12% of the measured one in two of them, but three times too small in YFe₂, and in 29 crystals whose d ln m/d ln V was 1 or more, another meta-GGA found no magnetic order in half, and typically differed by a factor of two in the rest."}, "notes": ["The values leave out spin–orbit coupling.", "The remaining notes are on the crystal's structure and ground state.", "Without a U, r²SCAN can turn an insulating oxide or halide with moments into a metal.", "r²SCAN can give a metal moments that are too large, or that the real one lacks, and can choose the wrong order."], "values": {"log_moment_slope_with_log_volume": 1.2, "hydrostatic_bulk_modulus_GPa": 249}, "structure": {"cell": {"a": 4.529, "c": 8.999}, "sites": [["Pt", "2a", 0, 0, 0], ["Cr", "2a", 0, 0, 0.3352], ["Ti", "2a", 0, 0, 0.6659], ["O", "4c", 0.1938, 0.1938, 0.1733], ["O", "4c", 0.1913, 0.1913, 0.5008], ["O", "4c", 0.2032, 0.2032, 0.8295]], "relaxed_in": "r²SCAN", "starting_structure": "a calculated one from the Alexandria database"}, "ground_state": {"method": "r²SCAN", "program": "dft", "energy_above_hull_meV_per_atom": 25, "magnetic_order": "ferromagnetic"}, "notes_on_the_results": {"notes": ["With 2% less and more volume (steps of 0.02 in ln V), and the shape and atoms relaxed, in the same magnetic order, the pressure changes by +5.24 and −4.74 GPa, which is a bulk modulus of 249 GPa. Each 1% of volume changes a by 0.38% and c by 0.23%.", "The integral of the spin density's size, which is 0.30 μB per atom, changes by −2.23% when squeezed and by +2.58% when stretched, so d ln m/d ln V is 1.20. The net moment doesn't change."]}, "run_times": {"this_property": ["r²SCAN relaxation in a fixed cell, 5 runs (18 atoms, 486 k-points, spin-polarised): from 38 s (3 steps) to 61 s (6 steps) on 16 vCPUs (AMD EPYC), summing to 3.8 min."]}}